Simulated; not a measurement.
{"formula": "Ba5IrAg2", "space_group": "C2/c", "property": "orbital make-up of the electronic states", "method": {"name": "r²SCAN, with Löwdin's projections of the states", "program": "our DFT code", "known_error": "In our tests on 61 crystals, our DFT code and VASP agreed within 0.05 eV on a centre and 1 point on a share nine times in ten, but another choice of orbitals often changes a share by 10 to 60% of itself, and typically moves a centre by 0.1 eV, or by 0.3 for an early metal's d and 0.7 for a metal's p."}, "notes": ["Our DFT code projects the states on free atoms' orbitals, made orthogonal by Löwdin's method, and our own script averages over energy, so counts and shares are approximate.", "A shell's centre is the mean energy of the middle 80% of its filled states, over all its element's atoms, and its marks are the means around their 10% and 90% points. Its count includes its share of the bonds, so a formally empty shell has one too.", "Energies are from the Fermi level, and states are counted down to −12 eV, or −17 for Ba 5p. A shell may have gaps between its marks, so its centre is a mean and needn't be a level. Weight in a distant band can pull a mark far out, and the centre too.", "Densities of states are of both spins, and are converged to about 5%, except beside narrow peaks and in dips. Those at the Fermi level are averaged over about 0.1 eV, so beside a steep edge they take in its tail.", "The rest of the states lies in shells that aren't named, such as most elements' outer s, or in no orbital, as between the atoms. Most metals' empty p shells aren't projected on, so their neighbours' counts and shares take in part of that weight.", "The empty d shell of Ba is projected on for the shares, and not for the counts.", "The d shell of Ba is wide enough to take in part of the neighbours' states, so its weight at the Fermi level can be too high.", "These states are calculated without spin–orbit coupling, which would split Ba 5p and Ir 5d."], "values": {"filled_shells": {"Ba 5p": {"electrons_per_atom": 6.0, "centre_eV": -14.15, "lower_mark_eV": -14.6, "upper_mark_eV": -13.7}, "Ir 5d": {"electrons_per_atom": 8.9, "centre_eV": -1.7, "lower_mark_eV": -2.0, "upper_mark_eV": -1.2}, "Ag 4d": {"electrons_per_atom": 9.9, "centre_eV": -4.85, "lower_mark_eV": -4.9, "upper_mark_eV": -4.8}}, "states_at_the_fermi_level_per_eV_per_atom": 0.56, "mean_states_per_eV_per_atom_in_ranges_from_the_fermi_level": {"−1.5 to 0 eV": 0.59, "−0.3 to 0 eV": 0.7, "0 to 0.3 eV": 0.57, "0 to 1.5 eV": 1.12}, "shares_at_the_fermi_level_percent": {"Ba 5d": 66, "Ir 5d": 3, "Ag 4d": 1, "the rest": 31}, "states_at_the_fermi_level_per_eV_per_atom_of_its_element": {"Ba 5d": 0.59, "Ir 5d": 0.12, "Ag 4d": 0.015}}, "structure": {"cell": {"a": 19.59, "b": 7.795, "c": 8.746, "beta": 97.56}, "sites": [["Ba", "4e", 0, 0.0797, 0.25], ["Ba", "8f", 0.1043, 0.3774, 0.9261], ["Ba", "8f", 0.2168, 0.0705, 0.3018], ["Ir", "4c", 0.25, 0.25, 0], ["Ag", "8f", 0.1004, 0.2027, 0.5685]], "relaxed_in": "r²SCAN", "starting_structure": "a calculated one from the Alexandria database"}, "ground_state": {"method": "r²SCAN", "program": "our DFT code", "energy_above_hull_meV_per_atom": 47, "magnetic_order": "none"}, "notes_on_the_results": {"notes": ["Within 1.5 eV of the Fermi level the density of states, per eV and atom and averaged over about 0.1 eV, is highest (1.70) at +1.35 eV. Within 1.5 eV of the Fermi level it is lowest (0.31) at −0.90 eV."]}, "run_times": {"this_property": ["Our DFT code, r²SCAN single point with density of states, 2 runs (16 atoms, 100 k-points, 648-point k-mesh for the density of states): 74 to 78 s each on 16 vCPUs (AMD EPYC).", "Of these, the runs added for the analysis of the shells (methods run: r²SCAN) used 21 vCPU-minutes.", "Of these, the runs added for the analysis of the Fermi level (methods run: r²SCAN) used 20 vCPU-minutes.", "A calculation may also rest on runs that weren't added for it."]}}